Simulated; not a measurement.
{"formula": "Ba3Tb2P4S16", "space_group": "Pbcn", "property": "relaxed structure and ground state", "method": {"name": "RPBE", "program": "our DFT code", "in_general": "The crystal is relaxed with density functional theory in our DFT code, a plane-wave PAW code, using RPBE, a GGA functional, with spin. DFT starts from a learned potential's guess (PET-MAD or PET-OMat) where that lies near the starting structure, and from the starting structure too where the guess goes far. A few collinear magnetic orders are tried wherever a moment survives, and the relaxation keeps the starting symmetry unless such an order lowers it. All this is at 0 K, for perfectly ordered crystals, without zero-point energy, spin–orbit coupling, a Hubbard U or long-range dispersion forces.", "caveats": ["Holding 4f in the core can leave false steps in formation energy against La and Lu, which keep it in the valence. We haven't measured them in RPBE. A frozen 4f shell overstates the lanthanides' contraction. In our r²SCAN tests against measured cells, insulators' volumes were typically 2% too large with Pr or Nd and 1 to 2% too small with Dy to Tm, against 0.5% too large with Y, La or Lu.", "Our PAW files hold the 4f electrons of Tb in the core, as those of a trivalent ion, so its 4f moments and levels are left out unless a method treats that shell by name."]}, "notes": ["Tb is calculated as trivalent, with its 4f electrons held in the core, so their moment and levels are left out. Its PAW file is pslibrary's, regenerated by Quantum ESPRESSO 7.5's atomic code with an added f projector that was set by agreement with VASP.", "Holding 4f in the core can leave false steps in formation energy against La and Lu, which keep it in the valence. We haven't measured them in RPBE. A frozen 4f shell overstates the lanthanides' contraction. In our r²SCAN tests against measured cells, insulators' volumes were typically 2% too large with Pr or Nd and 1 to 2% too small with Dy to Tm, against 0.5% too large with Y, La or Lu."], "values": {"volume_Å3_per_atom": 27.9, "density_g_per_cm3": 3.25, "formation_energy_eV_per_atom": -1.137, "band_gap_eV": 2.51, "least_direct_gap_eV": 2.51, "magnetic_order_without_4f_moments": "none"}, "structure": {"cell": {"a": 19.976, "b": 10.671, "c": 13.086}, "sites": [["Ba", "4c", 0, 0.1078, 0.25], ["Ba", "8d", 0.2256, 0.2056, 0.5893], ["Tb", "8d", 0.0721, 0.3751, 0.8861], ["P", "8d", 0.101, 0.4954, 0.14], ["P", "8d", 0.1312, 0.0705, 0.9466], ["S", "8d", 0.0182, 0.3887, 0.0983], ["S", "8d", 0.0339, 0.1245, 0.9134], ["S", "8d", 0.0672, 0.3243, 0.6692], ["S", "8d", 0.1494, 0.0723, 0.1031], ["S", "8d", 0.1486, 0.1027, 0.3867], ["S", "8d", 0.1488, 0.4365, 0.2673], ["S", "8d", 0.1638, 0.4949, 0.5155], ["S", "8d", 0.1884, 0.2149, 0.8816]], "relaxed_in": "RPBE", "starting_structure": "a measured one from the Crystallography Open Database", "before_relaxation": {"space_group": "Pbcn", "cell": {"a": 19.113, "b": 10.261, "c": 12.616}, "sites": [["Ba", "4c", 0, 0.1196, 0.25], ["Ba", "8d", 0.2278, 0.2111, 0.6112], ["Tb", "8d", 0.0736, 0.3715, 0.887], ["P", "8d", 0.1027, 0.4954, 0.1397], ["P", "8d", 0.1312, 0.0609, 0.9514], ["S", "8d", 0.0163, 0.3868, 0.1001], ["S", "8d", 0.0316, 0.1175, 0.9142], ["S", "8d", 0.0695, 0.3189, 0.6675], ["S", "8d", 0.1469, 0.0689, 0.1127], ["S", "8d", 0.1503, 0.1181, 0.3945], ["S", "8d", 0.1528, 0.4327, 0.2698], ["S", "8d", 0.1684, 0.4938, 0.5139], ["S", "8d", 0.1929, 0.2058, 0.8854]]}}, "measured": ["The calculation began from the structure of COD 4000674 (Klawitter et al., Chemistry of Materials, 2005, doi:10.1021/cm051860n)."], "notes_on_the_results": {"notes": ["Relaxed Ba₃Tb₂P₄S₁₆: space group Pbcn, 100 atoms in the primitive cell, 27.90 Å³ per atom, 3.25 g/cm³", "Neighbours: Ba1 has 8 S at 3.34 to 3.61 Å [distorted BaS₈ cube]. Ba2 has 9 S at 3.26 to 3.90 Å. Tb has 8 S at 2.80 to 3.11 Å. P1 and P2 have 4 S at 2.02 to 2.10 Å. S1 and S3 have 1 P at 2.07 to 2.08 Å, 2 Tb at 2.89 to 3.11 Å and 1 Ba at 3.56 to 3.61 Å. S2 has 1 P at 2.07 Å, 1 Tb at 2.80 Å and 1 Ba at 3.34 Å. S4 has 1 P at 2.08 Å and 3 Ba (1 at 3.34, 1 at 3.45 and 1 at 3.57 Å). S5 has 1 P at 2.04 Å and 2 Ba at 3.26 and 3.47 Å. S6 has 1 P at 2.02 Å, 1 Tb at 2.97 Å and 1 Ba at 3.75 Å. S7 has 1 P at 2.06 Å, 1 Tb at 2.85 Å and 2 Ba at 3.30 and 3.46 Å. S8 has 1 P at 2.10 Å, 1 Tb at 2.88 Å and 2 Ba at 3.33 and 3.90 Å. The shortest Ba–P distance is 3.97 Å.", "Formation energy: −1.137 eV per atom, from bcc Ba (space group Im-3m), hcp Tb (space group P6_3/mmc), black P (space group Cmce; measured enthalpies usually start from red P or else from white P, which lies higher) and orthorhombic S₈ (space group Fddd).", "Magnetism: no moments survive from a start with parallel spins. Tb's 4f moment is left out, since its 4f electrons are held in the core.", "Band gap (RPBE): 2.51 eV, direct, at a point near k = (0, 0, 0.11). Here k is in the reciprocal axes of the conventional cell."]}, "run_times": {"this_calculation": ["The learned potential PET-OMat, first guess at the structure, which DFT may not use (100 atoms): 12 s on 4 vCPUs (Intel Xeon).", "Our DFT code, RPBE single point, 2 runs (100 atoms): 59 s (18 k-points) and 65 s (4 k-points, spin-polarised) on 16 vCPUs (AMD EPYC).", "Our DFT code, RPBE relaxation (100 atoms, 4 k-points, 9 steps): 4.0 min on 16 vCPUs (AMD EPYC).", "Our DFT code, RPBE single point with band energies, 3 runs (100 atoms, 4 k-points): from 92 s (bands at 5 k-points) to 2.8 min (bands at 19 k-points) on 16 vCPUs (AMD EPYC), summing to 6.4 min.", "Together these used 3.3 vCPU-hours."]}}